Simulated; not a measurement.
{"formula": "MgZnTeSe", "space_group": "R3m", "property": "band gap under pressure", "method": {"name": "r²SCAN+rVV10, from cells of slightly less and more volume with the shape and atoms relaxed, at 0 K", "program": "dft", "known_error": "In our tests of r²SCAN on nine mostly stiff crystals without moments, the gap's dE/d ln V was on average 1.0 eV from the measured one and its dE/dP 7 meV per GPa, though a soft crystal's error per GPa can be many times that."}, "notes": ["The slopes leave out spin–orbit coupling, which can change them.", "The remaining notes are on the crystal's structure and ground state.", "The gap in r²SCAN+rVV10 is typically 20 to 30% too narrow, by our tests.", "With spin–orbit coupling a gap in r²SCAN+rVV10 is usually too narrow, so it needn't be nearer the real one than the gap without."], "structure": {"cell": {"a": 4.263, "c": 20.817}, "sites": [["Mg", "3a", 0, 0, 0], ["Zn", "3a", 0, 0, 0.4881], ["Te", "3a", 0, 0, 0.8654], ["Se", "3a", 0, 0, 0.37]], "relaxed_in": "r²SCAN+rVV10", "starting_structure": "a calculated one, made by putting other elements into a structure from the Materials Project or the Crystallography Open Database and relaxing it with the learned potential PET-OMat"}, "values": {"gap_slope_with_pressure_meV_per_GPa": 85.1, "gap_slope_with_log_volume_eV": -4.31, "least_direct_gap_slope_with_log_volume_eV": -4.31, "hydrostatic_bulk_modulus_GPa": 50.6}, "ground_state": {"method": "r²SCAN+rVV10", "program": "dft", "energy_above_hull_meV_per_atom": 38, "band_gap_eV": 2.17, "band_gap_with_spin_orbit_eV": 1.92, "magnetic_order": "none"}, "notes_on_the_results": {"notes": ["With 2% less and more volume (steps of 0.02 in ln V), and the shape and atoms relaxed, the pressure changes by +1.06 and −0.97 GPa, which is a bulk modulus of 50.6 GPa. Each 1% of volume changes a by 0.32% and c by 0.36%.", "The r²SCAN+rVV10 gap changes by +86 meV when squeezed and by −86 meV when stretched, so dE/d ln V is −4.31 eV and dE/dP is 85.1 meV per GPa.", "The gap stays direct, so the least direct gap has nearly the same slope."]}, "run_times": {"this_property": ["r²SCAN+rVV10 relaxation in a fixed cell, 5 runs (4 atoms, 392 k-points): from 8 s (2 steps) to 20 s (4 steps) on 4 vCPUs (AMD EPYC), summing to 74 s.", "r²SCAN+rVV10 single point with band energies, 3 runs (4 atoms, 108 k-points, bands at 39 k-points): 4 to 8 s each on 4 vCPUs (AMD EPYC), summing to 16 s.", "Together these used 6.0 vCPU-minutes."]}}